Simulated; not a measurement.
{"property": "binding energies and charge levels of a defect pair", "host": "β-Si₃N₄", "formula": "Si3N4", "space_group": "P6_3/m", "defect": "Mg on a site of Si next to an interstitial O", "symbol": "Mg_Si–O_i", "method": "The defects' values and the gaps are calculated by DFT, and not measured. The main ones are the hybrid HSE06's, with PBE0's and r²SCAN's beside them where those were obtained. The program is the DFT code (and for some runs version 0.2.0), a plane-wave PAW code, at 420 eV, with one mean-value k-point in each supercell. In every functional the cell is held at r²SCAN's lattice, and the host's sites and the distances between them are r²SCAN's. At each charge r²SCAN relaxed many starts in the small cell (sites, bonds made or broken, spins and random moves), and the best of those in the main cell. HSE06 then relaxed the best few at the charges that might be stable, with further starts where a carrier might settle on one atom. PBE0, whose gap is wider, relaxed HSE06's lowest states again. Charged cells have Kumagai and Oba's correction (Phys. Rev. B 89, 195205), by our own code, with the static permittivity. Band edges are the perfect crystal's in the same functional, a hybrid's from a coarse mesh plus r²SCAN's change to a fine one, and they aren't shifted to the measured gap. As a check of the size, r²SCAN's lowest structures were relaxed again in the large cell. There is no spin–orbit coupling, dispersion term or vibrational energy. Each run's spin is collinear and fixed. Open shells with no net spin were tried only on dangling bonds in a covalent crystal, or where some moments had turned over by themselves. Holes on separate anions were mostly tried only with parallel spins, so their net spin is undecided.", "known_error": "Against 60 measured levels of pairs, most of them in Si and none a deep one in an oxide, this method's HSE06 missed by 0.09 eV on average and by at most 0.42, so close levels or spins may be in the wrong order, and 14 of the 60 came out metastable or at or beyond a band's edge. Against 18 measured binding energies HSE06 missed by 0.21 eV on average and by at most 0.74, nearly always binding too strongly. Other functionals' values weren't checked against measurements. Levels in wide-gap oxides and nitrides are probably less sure, since they move with the share of exact exchange. The large cell moved about 95% of r²SCAN's levels and bindings by 0.09 eV or less, though it tends to move a layered host's further. Searching 61 defects again, with three times the random moves, found a lower state in HSE06 for 5 of them, by 0.2 to 0.5 eV, and at 7 of 183 stable charges.", "definitions": "The two parts are nearest neighbours of their kinds of site, and an interstitial lies beside its partner or on an atom beside it. A binding energy is the separate parts' energy less the pair's, so it's positive where they attract. At a fixed charge the parts share it in the cheapest way that their counted states allow, which may leave a hole (h⁺) or an electron (e⁻) to the crystal. At a given Fermi level each has its own stable charge, and electrons come and go at that level. A neutral defect is the lowest of its neutral state and its charged ones with their carriers given to the crystal, at the band's edge or self-trapped. Each charge has the lowest sites, shape and spin that were found for it, so a level may join states on unlike sites. Levels are thermodynamic. Stable charges, structures and unlabelled values are HSE06's. A level at or just beyond an edge is of a localised state, and may lie inside the real gap, above all where HSE06's is too narrow. Another functional's values are for the same charges, from its own valence band, and may lie outside its own gap. They're left out where no such state was obtained in it, or its lowest isn't counted. A state isn't counted if a carrier has over 30% of its weight spread on the far half of the atoms, so shallow, hydrogen-like levels are missing, and such a donor or acceptor shows as charged across the gap. Nor is one in which the host breaks down at an extreme charge, by joining its anions with more holes than the parts bring or by further atoms leaving their sites, though most that have a milder charge's shape do count, as do most pairs with v_O at +2. Such states weren't searched in full. A state's energy is its cell's less the perfect cell's, with its electrons exchanged at the valence band's top and no reservoir for its atoms. Its nearest atoms are in Å from its middle. An atom's moment is the spin in its share of the cell, which can be a neighbour's dangling bond's. A small v is a vacancy.", "notes_with_values_in_HSE06_unless_they_name_another_method": ["Some of these results are doubtful; see the notes after them."], "band_gap_eV": {"HSE06": 5.78, "PBE0": 6.54, "r2SCAN": 4.99}, "binding_energies": {"at_fixed_charge": [{"reaction": "Mg_Si(0) + O_i(+1) → Mg_Si–O_i(+1)", "binding_eV": {"HSE06": 1.62, "PBE0": 1.63, "r2SCAN": 1.44, "r2SCAN_in_the_large_cell": 1.46}}, {"reaction": "Mg_Si(0) + O_i(0) → Mg_Si–O_i(0)", "binding_eV": {"HSE06": 1.4, "PBE0": 1.39, "r2SCAN": 1.07, "r2SCAN_in_the_large_cell": 1.14}}, {"reaction": "Mg_Si(-1) + O_i(0) → Mg_Si–O_i(-1)", "binding_eV": {"HSE06": 1.06, "PBE0": 1.06, "r2SCAN": 0.95, "r2SCAN_in_the_large_cell": 0.94}}, {"reaction": "Mg_Si(-2) + O_i(0) → Mg_Si–O_i(-2)", "binding_eV": {"HSE06": 0.69, "PBE0": 0.69, "r2SCAN": 0.69, "r2SCAN_in_the_large_cell": 0.7}}, {"reaction": "Mg_Si(-2) + O_i(-2) → Mg_Si–O_i(-4)", "binding_eV": {"HSE06": -1.33, "PBE0": -1.33, "r2SCAN": -1.28, "r2SCAN_in_the_large_cell": -1.18}}], "by_fermi_level_in_HSE06": [{"fermi_level": "the valence band's top", "reaction": "Mg_Si(0) + O_i(+1) → Mg_Si–O_i(+1)", "doubt": "Undecided, since in HSE06 it would move by +0.4 eV with the rearranged states that aren't counted.", "binding_eV": {"HSE06": 1.62}}, {"fermi_level": "mid-gap", "reaction": "Mg_Si(-2) + O_i(-2) → Mg_Si–O_i(-2) + 2 e⁻", "binding_eV": {"HSE06": -0.14}}, {"fermi_level": "the conduction band's bottom", "reaction": "Mg_Si(-2) + O_i(-2) → Mg_Si–O_i(-4)", "binding_eV": {"HSE06": -1.33}}], "between_neutral_defects_in_HSE06": {"binding_eV": {"HSE06": 1.4}, "with_their_carriers_in_the_crystal": []}}, "stable_charges_in_HSE06": [1, 0, -1, -2, -4], "charge_transition_levels": [{"transition": "(+1/0)", "above_valence_band_eV": {"HSE06": 0.3, "PBE0": 0.69, "r2SCAN": -0.18, "r2SCAN_in_the_large_cell": -0.22}, "below_conduction_band_in_HSE06_eV": 5.47}, {"transition": "(0/-1)", "above_valence_band_eV": {"HSE06": 0.88, "PBE0": 1.24, "r2SCAN": 0.4, "r2SCAN_in_the_large_cell": 0.45}, "below_conduction_band_in_HSE06_eV": 4.9}, {"transition": "(-1/-2)", "above_valence_band_eV": {"HSE06": 1.78, "PBE0": 2.16, "r2SCAN": 1.16, "r2SCAN_in_the_large_cell": 1.16}, "below_conduction_band_in_HSE06_eV": 3.99}, {"transition": "(-2/-4)", "above_valence_band_eV": {"HSE06": 3.49, "PBE0": 3.87, "r2SCAN": 2.76, "r2SCAN_in_the_large_cell": 2.7}, "below_conduction_band_in_HSE06_eV": 2.29}], "levels_of_metastable_charges_between": [{"transition": "(-2/-3)", "above_valence_band_eV": {"HSE06": 3.9, "r2SCAN": 3.07}, "below_conduction_band_in_HSE06_eV": 1.87}, {"transition": "(-3/-4)", "above_valence_band_eV": {"HSE06": 3.07, "r2SCAN": 2.45}, "below_conduction_band_in_HSE06_eV": 2.71}], "parts_alone": {"Mg_Si": {"stable_charges_in_HSE06": [0, -1, -2], "charge_transition_levels": [{"transition": "(0/-1)", "above_valence_band_eV": {"HSE06": 0.54, "PBE0": 0.91, "r2SCAN": 0.28, "r2SCAN_in_the_large_cell": 0.25}, "below_conduction_band_in_HSE06_eV": 5.24}, {"transition": "(-1/-2)", "above_valence_band_eV": {"HSE06": 1.41, "PBE0": 1.79, "r2SCAN": 0.91, "r2SCAN_in_the_large_cell": 0.92}, "below_conduction_band_in_HSE06_eV": 4.37}]}, "O_i": {"stable_charges_in_HSE06": [1, 0, -2], "charge_transition_levels": [{"transition": "(+1/0)", "above_valence_band_eV": {"HSE06": 0.08, "PBE0": 0.46, "r2SCAN": -0.55, "r2SCAN_in_the_large_cell": -0.53}, "below_conduction_band_in_HSE06_eV": 5.7}, {"transition": "(0/-2)", "above_valence_band_eV": {"HSE06": 2.48, "PBE0": 2.86, "r2SCAN": 1.78, "r2SCAN_in_the_large_cell": 1.76}, "below_conduction_band_in_HSE06_eV": 3.3}], "levels_of_metastable_charges_between": [{"transition": "(0/-1)", "above_valence_band_eV": {"HSE06": 2.54, "PBE0": 2.92, "r2SCAN": 1.73, "r2SCAN_in_the_large_cell": 1.73}, "below_conduction_band_in_HSE06_eV": 3.24}, {"transition": "(-1/-2)", "above_valence_band_eV": {"HSE06": 2.41, "PBE0": 2.8, "r2SCAN": 1.82, "r2SCAN_in_the_large_cell": 1.79}, "below_conduction_band_in_HSE06_eV": 3.36}]}}, "states": [{"method": "HSE06", "charge": 1, "stable_for_fermi_levels_eV": [0.0, 0.3], "net_spin_μB": 1, "structure": "One Mg lies 0.47 Å from a 4-fold site of Si, with 4 N at 1.88 to 2.14 Å and 1 O at 2.22 Å. One O lies between the sites, with 2 N at 1.49 to 1.53 Å and 1 Mg at 2.22 Å. Those two atoms are 2.22 Å apart. Its largest moments, in μB, are 0.70 on N.", "energy_eV": {"HSE06": -1846.758}, "of_which_Kumagai_Oba_correction_eV": 0.253, "nearest_atoms": ["Mg 1.00 -0.19 0.43", "O -1.00 0.19 -0.43", "N 0.21 0.60 -1.19", "N -0.85 -1.23 0.12", "N 0.55 0.78 1.98", "N 2.26 -1.61 0.25", "Si -1.69 -1.91 -1.27"], "next_state_found": {"method": "HSE06", "higher_by_eV": {"HSE06": 0.1}, "net_spin_μB": 1, "structure": "One Mg lies between the sites, with 4 N at 1.96 to 2.20 Å and 1 O at 2.25 Å. One O lies 0.72 Å from a 4-fold site of Si, with 1 N at 1.20 Å and 1 Mg at 2.25 Å. Those two atoms are 2.25 Å apart. Its largest moments, in μB, are 0.63 on N and 0.15 on O."}}, {"method": "HSE06", "charge": 0, "stable_for_fermi_levels_eV": [0.3, 0.88], "net_spin_μB": 0, "structure": "One Mg lies between the sites, with 4 N at 1.93 to 2.34 Å and 1 O at 2.09 Å. One O lies 0.80 Å from a 4-fold site of Si, with 1 N at 1.21 Å and 1 Mg at 2.09 Å. Those two atoms are 2.09 Å apart.", "energy_eV": {"HSE06": -1846.456}, "of_which_Kumagai_Oba_correction_eV": 0, "nearest_atoms": ["Mg -0.94 0.45 0.00", "O 0.94 -0.45 0.00", "N 1.75 -1.35 0.00", "N -1.43 -1.42 0.00", "N 0.04 0.82 1.67", "N 0.04 0.82 -1.67", "N -0.89 2.79 0.00"], "next_state_found": {"method": "HSE06", "higher_by_eV": {"HSE06": 0.03}, "net_spin_μB": 2, "structure": "One O lies between the sites, with 1 N at 1.33 Å and 1 Mg at 2.20 Å. One Mg lies on a 4-fold site of Si, with 4 N at 1.91 to 2.18 Å and 1 O at 2.20 Å. Those two atoms are 2.20 Å apart. Its largest moments, in μB, are 0.72 on N, 0.59 on O and 0.28 on N."}}, {"method": "HSE06", "charge": -1, "stable_for_fermi_levels_eV": [0.88, 1.78], "net_spin_μB": 1, "structure": "One O lies between the sites, with 1 N at 1.33 Å and 1 Mg at 2.25 Å. One Mg lies 0.31 Å from a 4-fold site of Si, with 4 N at 1.90 to 2.22 Å and 1 O at 2.25 Å. Those two atoms are 2.25 Å apart. Its largest moments, in μB, are 0.59 on O and 0.28 on N.", "energy_eV": {"HSE06": -1845.58}, "of_which_Kumagai_Oba_correction_eV": 0.16, "nearest_atoms": ["O -1.12 0.09 0.00", "Mg 1.12 -0.09 0.00", "N -0.80 -1.20 0.00", "N 2.43 -1.47 0.00", "N 0.93 0.81 1.68", "N 0.93 0.81 -1.68"], "next_state_found": {"method": "HSE06", "higher_by_eV": {"HSE06": 0.06}, "net_spin_μB": 1, "structure": "One O lies between the sites, with 1 N at 1.34 Å and 1 Mg at 2.45 Å. One Mg lies on a 4-fold site of Si, with 4 N at 1.91 to 2.08 Å and 1 O at 2.45 Å. Those two atoms are 2.45 Å apart. Its largest moments, in μB, are 0.60 on O and 0.24 on N."}}, {"method": "HSE06", "charge": -2, "stable_for_fermi_levels_eV": [1.78, 3.49], "net_spin_μB": 0, "structure": "One O lies between the sites, with 1 N at 1.47 Å and 1 Mg at 2.04 Å. One Mg lies on a 4-fold site of Si, with 4 N at 1.95 to 2.03 Å and 1 O at 2.04 Å. Those two atoms are 2.04 Å apart.", "energy_eV": {"HSE06": -1843.799}, "of_which_Kumagai_Oba_correction_eV": 0.756, "nearest_atoms": ["O -1.02 0.10 0.00", "Mg 1.02 -0.10 0.00", "N -0.60 -1.32 0.00", "N 1.18 0.85 1.69", "N 1.18 0.85 -1.69", "N 2.53 -1.38 0.00"], "next_state_found": {"method": "HSE06", "higher_by_eV": {"HSE06": 0.02}, "net_spin_μB": 0, "structure": "One O lies between the sites, with 1 N at 1.50 Å, 1 Si at 1.89 Å and 1 Mg at 2.03 Å. One Mg lies on a 4-fold site of Si, with 4 N at 1.95 to 2.05 Å and 1 O at 2.03 Å. Those two atoms are 2.03 Å apart."}}, {"method": "HSE06", "charge": -3, "stable_for_fermi_levels_eV": null, "net_spin_μB": 1, "structure": "One Mg lies on a 4-fold site of Si, with 4 N at 1.95 to 2.02 Å and 1 O at 2.21 Å. One O lies between the sites, with 1 Si at 1.72 Å, 1 N at 2.13 Å and 1 Mg at 2.21 Å. Those two atoms are 2.21 Å apart. Its largest moments, in μB, are 0.60 on O and 0.35 on N.", "energy_eV": {"HSE06": -1839.896}, "of_which_Kumagai_Oba_correction_eV": 1.725}, {"method": "HSE06", "charge": -4, "stable_for_fermi_levels_eV": [3.49, 5.78], "net_spin_μB": 0, "structure": "One Si lies between the sites, with 1 O at 1.58 Å and 3 N at 1.76 to 1.77 Å. One O lies between the sites, with 1 Si at 1.58 Å and 1 Mg at 2.14 Å. One Mg lies 0.40 Å from a 4-fold site of Si, with 4 N at 1.96 to 2.16 Å and 1 O at 2.14 Å. A 4-fold site of Si is empty, 1.16 Å from the Si, 2.73 Å from the O and 4.33 Å from the Mg.", "energy_eV": {"HSE06": -1836.826}, "of_which_Kumagai_Oba_correction_eV": 3.065, "nearest_atoms": ["Si 0.51 -0.73 0.00", "O -0.90 -0.03 0.00", "Mg -1.13 2.10 0.00", "N 0.08 -2.44 0.00", "N 1.40 -0.31 -1.47", "N 1.40 -0.31 1.47", "N 2.96 -2.41 0.01", "N 0.83 1.98 0.00", "N -2.13 2.03 1.69", "N -2.13 2.03 -1.68", "N -0.89 4.25 0.00"], "next_state_found": {"method": "HSE06", "higher_by_eV": {"HSE06": 0.08}, "net_spin_μB": 0, "structure": "One Si lies between the sites, with 1 O at 1.58 Å and 3 N at 1.73 to 1.78 Å. One Mg lies 0.38 Å from a 4-fold site of Si, with 4 N at 1.95 to 2.15 Å and 1 O at 2.23 Å. One O lies between the sites, with 1 Si at 1.58 Å and 1 Mg at 2.23 Å. A 4-fold site of Si is empty, 1.18 Å from the Si, 4.29 Å from the Mg and 2.76 Å from the O."}}, {"method": "HSE06", "charge": -5, "stable_for_fermi_levels_eV": null, "net_spin_μB": 1, "structure": "One O lies between the sites, with 2 Si at 1.76 to 1.79 Å, 1 N at 2.23 Å and 1 Mg at 2.47 Å. One Mg lies on a 4-fold site of Si, with 4 N at 1.96 to 2.05 Å and 1 O at 2.47 Å. Those two atoms are 2.47 Å apart. Of the host's other atoms, these have drawn together: Si–N from 3.11 to 1.83 Å. Its largest moments, in μB, are 0.26 on Si and 0.24 on Si.", "energy_eV": {"HSE06": -1829.777}, "of_which_Kumagai_Oba_correction_eV": 4.574}], "search": {"charges_tried": [-6, -5, -4, -3, -2, -1, 0, 1, 2], "r2SCAN_relaxations_in_the_small_cell": 650, "r2SCAN_relaxations_in_the_main_cell": 70, "HSE06_relaxations": 49}, "host_crystal": {"lattice": "relaxed in r²SCAN", "primitive_cell_Å": ["0.0000 0.0000 -2.9056", "3.8027 -6.5865 0.0000", "-7.6055 0.0000 0.0000"], "atoms_Å": ["Si -4.0126 -3.9121 -2.1792", "Si 0.2099 -2.6744 -0.7264", "Si 1.3817 -5.4311 -0.7264", "Si -5.1844 -1.1554 -2.1792", "Si -2.2112 -1.5190 -2.1792", "Si -1.5916 -5.0676 -0.7264", "N -3.8027 -2.1955 -2.1792", "N 0.0000 -4.3910 -0.7264", "N -2.4278 -4.6168 -2.1792", "N -1.3750 -1.9697 -0.7264", "N -4.8211 -4.4109 -0.7264", "N 1.0184 -2.1756 -2.1792", "N 1.4094 -6.3806 -2.1792", "N -5.2121 -0.2059 -0.7264"], "static_permittivity_in_r2SCAN_xx_yy_zz": [7.7, 7.7, 7.7], "supercells": {"small": {"atoms": 84, "nearest_image_Å": 9.6}, "main": {"atoms": 168, "nearest_image_Å": 13.2, "matrix": [[0, 2, 1], [0, 1, -1], [-4, -1, 0]], "k_point": [0.105, -0.188, -0.292]}, "large": {"atoms": 336, "nearest_image_Å": 16.3}}}, "notes_on_the_results": {"notes_with_values_in_HSE06_unless_they_name_another_method": ["Mg_Si–O_i(+1) is metastable: in r²SCAN the same atoms are 0.13 eV lower as another defect, which isn't counted and wasn't itself searched. There: One Mg lies between the sites, with 4 N at 1.95 to 2.23 Å and 1 O at 2.23 Å. One O lies 0.69 Å from a 4-fold site of Si, with 1 N at 1.23 Å and 1 Mg at 2.23 Å. Those two atoms are 2.23 Å apart. Its largest moments, in μB, are 0.36 on N and 0.23 on O.", "Mg_Si–O_i(0) is metastable: in r²SCAN the same atoms are 0.93 eV lower as another defect, which isn't counted and wasn't itself searched. There: One N lies between the sites, with 1 N at 1.10 Å. One Mg lies on a 4-fold site of Si, with 2 N at 1.95 Å and 1 O at 2.09 Å. One N lies between the sites, with 1 N at 1.10 Å. One O lies on a 3-fold site of N, with 2 Si at 1.70 Å and 1 Mg at 2.09 Å. A 3-fold site of N is empty, 4.31 Å from the N, 1.48 Å from the Mg and 4.30 Å from the N.", "Mg_Si–O_i(0) has another spin within 0.1 eV, so its spin is undecided.", "Mg_Si–O_i(-4) has more of the host's atoms off their sites than at -2, so its further carriers may be held by the rearranged host as much as by the defect.", "Mg_Si–O_i(-4) has a charge correction of 3.1 eV, so its energy is less sure.", "Mg_Si–O_i(-4) fits a point charge poorly, so its correction may be off by 0.2 eV, by a rough estimate.", "In r²SCAN, at some Fermi levels, the atoms of Mg_Si–O_i are lower as another defect of charge 0, which isn't counted. There: One N lies between the sites, with 1 N at 1.10 Å. One Mg lies on a 4-fold site of Si, with 2 N at 1.95 Å and 1 O at 2.09 Å. One N lies between the sites, with 1 N at 1.10 Å. One O lies on a 3-fold site of N, with 2 Si at 1.70 Å and 1 Mg at 2.09 Å. A 3-fold site of N is empty, 4.31 Å from the N, 1.48 Å from the Mg and 4.30 Å from the N.", "Mg_Si–O_i(+2) has a state in which atoms of the host have joined or left their sites to take the further holes, which isn't counted. It would lie under the less positive charges for a Fermi level below 0.36 eV.", "O_i(-2) has more of the host's atoms off their sites than at 0, so its further carriers may be held by the rearranged host as much as by the defect."]}, "run_times": ["search of many r²SCAN relaxations, four at a time, in the small cell, 14 runs (84 to 85 atoms): 572 to 2,182 s each on 16 vCPUs (AMD EPYC).", "r²SCAN relaxation, in the main cell, 71 runs: 44 to 732 s each on 8 vCPUs (AMD EPYC, Intel Xeon).", "HSE06 band edges, in the primitive cell (14 atoms): 13 s on 32 vCPUs (AMD EPYC).", "r²SCAN band edges, in the primitive cell, 2 runs (14 atoms): 4 to 16 s each on 32 vCPUs (AMD EPYC).", "HSE06 relaxation, in the main cell, 50 runs: 5 to 25 s each on one H100.", "r²SCAN relaxation, in the large cell: 35 s on 32 vCPUs (AMD EPYC).", "r²SCAN relaxation, in the large cell, 5 runs: 5 to 9 s each on one H100.", "PBE0 relaxation, in the main cell, 6 runs: 5 to 8 s each on one H100.", "PBE0 band edges, in the primitive cell (14 atoms): 11 s on 32 vCPUs (AMD EPYC)."]}